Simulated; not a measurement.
{"formula": "TlSrTeBr", "space_group": "R3m", "property": "effective masses", "method": {"name": "r²SCAN+rVV10 without spin–orbit coupling or phonons, as the bare bands' conductivity masses, averaged over each edge's carriers at 300 K", "program": "The DFT code and BoltzTraP2 26.3.1", "known_error": "Without spin–orbit coupling, masses in compounds of Tl, Pb, Bi, Po or At can be far off, and in our tests on two lead chalcogenides were about four times the measured ones or more."}, "notes": ["A carrier's mass is the harmonic mean over directions.", "The distance to the next band is the least at one k-point, among the states within 0.1 eV of the edge.", "Spin–orbit coupling on its heavy atoms can change the masses markedly.", "Coordinates of k are in the reciprocal axes of the conventional cell.", "The remaining notes are on the crystal's structure and ground state.", "Without spin–orbit coupling, the gap in r²SCAN+rVV10 of a halide of Tl or Pb is typically about 10% too narrow.", "With spin–orbit coupling a gap in r²SCAN+rVV10 is usually too narrow, so it needn't be nearer the real one than the gap without."], "values": {"electron_mass_mₑ": 0.31, "electron_masses_by_direction_mₑ": {"in the ab plane": 0.26, "along c": 0.48}, "electron_density_of_states_mass_mₑ": 0.31, "effective_density_of_conduction_states_at_300_K_per_cm3": 4.3e+18, "conduction_bottom_at": "zone-boundary point k = (0, 0, 1.5)", "distance_to_the_next_conduction_band_eV": 1.42, "hole_mass_mₑ": 0.74, "hole_masses_by_direction_mₑ": {"in the ab plane": 1.2, "along c": 0.43}, "hole_density_of_states_mass_mₑ": 0.89, "effective_density_of_valence_states_at_300_K_per_cm3": 2.1e+19, "valence_top_at": "zone-boundary point k = (0, 0, 1.5)", "distance_to_the_next_valence_band_eV": 0.36}, "structure": {"cell": {"a": 4.633, "c": 23.907}, "sites": [["Tl", "3a", 0, 0, 0], ["Sr", "3a", 0, 0, 0.4903], ["Te", "3a", 0, 0, 0.7454], ["Br", "3a", 0, 0, 0.2253]], "relaxed_in": "r²SCAN+rVV10", "starting_structure": "a calculated one from the Alexandria database"}, "ground_state": {"method": "r²SCAN+rVV10", "program": "dft", "energy_above_hull_meV_per_atom": 47, "magnetic_order": "none"}, "run_times": {"this_property": ["r²SCAN+rVV10 single point with band energies, 4 runs (4 atoms, 64 k-points): from 8 s (bands at 48 k-points) to 25 s (bands at 253 k-points) on 4 vCPUs (Intel Xeon), summing to 64 s.", "r²SCAN+rVV10 single point with band energies, 2 runs (4 atoms, 64 k-points, bands at 320 k-points): 7 s each on 16 vCPUs (AMD EPYC).", "BoltzTraP2, band interpolation and Boltzmann transport (4 atoms, 4 bands, 502 irreducible k-points): 20 s on 4 vCPUs (AMD EPYC).", "Together these used 9.3 vCPU-minutes."]}}